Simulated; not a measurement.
{"formula": "ZnNiO2", "space_group": "R-3m", "property": "electronic permittivity and Born charges", "method": {"name": "HSE06 perturbation theory, with the ions held, on the structure from r²SCAN+U (U = 2.4 eV on Ni), in its magnetic order", "program": "dft", "known_error": "In our tests of HSE06 on 15 magnetic insulators, beside four in which it gave no value or didn't finish, the electronic permittivity was typically 6% from the measured one, and no crystal's mean error was much over 10%, except in two compounds of Eu, whose values were 20 and 51% too high."}, "notes": ["The indices and the reflectance, at normal incidence, hold well below the gap and above the vibrations, and the polarisability is by Clausius and Mossotti's relation. A single permittivity is a mean over directions, and the single index and the reflectance follow from the mean electronic permittivity. The principal indices are listed lowest first, and the birefringence is their spread.", "Tensors have x along a and y in the plane of a and b, and a Born tensor is that of the atom at its site's listed position, with a row for each direction of the field.", "The structure's stability wasn't tested in HSE06.", "The remaining notes are on the crystal's structure and ground state.", "In our tests on oxides of divalent Mn or Ni, the gap in r²SCAN with a U was mostly too narrow, by up to 1.8 eV.", "r²SCAN+U can choose the wrong magnetic order, or give one to a crystal that really has none."], "caution": "Some of these results are doubtful; see the notes after them.", "values": {"electronic_permittivity": 4.67, "refractive_index": 2.16, "principal_refractive_indices": [2.159, 2.159, 2.168], "birefringence": 0.009, "reflectance_below_the_gap": 0.135, "electronic_polarisability_Å3_per_formula_unit": 4.97, "electronic_permittivity_tensor": [[4.66, 0, 0], [0, 4.66, 0], [0, 0, 4.7]], "born_charges_e": [{"site": "Zn", "mean": 2.48, "tensor": [[2.42, 0, 0], [0, 2.42, 0], [0, 0, 2.59]]}, {"site": "Ni", "mean": 2.13, "tensor": [[2.17, 0, 0], [0, 2.17, 0], [0, 0, 2.06]]}, {"site": "O", "mean": -2.31, "tensor": [[-2.3, 0, 0], [0, -2.3, 0], [0, 0, -2.32]]}]}, "structure": {"cell": {"a": 2.991, "c": 14.633}, "sites": [["Zn", "3a", 0, 0, 0], ["Ni", "3b", 0, 0, 0.5], ["O", "6c", 0, 0, 0.2488]], "relaxed_in": "r²SCAN+U (U = 2.4 eV on Ni)", "starting_structure": "a calculated one from the Alexandria database"}, "ground_state": {"method": "r²SCAN+U", "program": "dft", "energy_above_hull_meV_per_atom": 61, "magnetic_order": "antiferromagnetic"}, "notes_on_the_results": {"notes": ["The field's k-mesh was a little too coarse. So HSE06's response is corrected by half of the change that PBEsol+U shows from that mesh to a converged one, since HSE06's electronic permittivity changed by about that share in our tests. Uncorrected, the mean electronic permittivity is 4.65."]}, "run_times": {"this_property": ["HSE06 single point (8 atoms, 100 k-points, spin-polarised): 12 s on 16 vCPUs (AMD EPYC).", "HSE06 DFPT permittivity and Born charges with their ground state (8 atoms, 100 k-points, spin-polarised): 18 min on 16 vCPUs (AMD EPYC).", "PBEsol+U single point, 2 runs (8 atoms, spin-polarised): 6 s (128 k-points) and 11 s (675 k-points) on 4 vCPUs (AMD EPYC).", "PBEsol+U single point with band energies, 2 runs (8 atoms, 675 k-points, spin-polarised): 10 s (bands at 17 k-points) and 14 s (bands at 89 k-points) on 4 vCPUs (AMD EPYC).", "PBEsol+U DFPT permittivity and Born charges with their ground state (8 atoms, 100 k-points, spin-polarised): 2.0 min on 4 vCPUs (AMD EPYC).", "PBEsol+U DFPT permittivity and Born charges with their ground state (8 atoms, 196 k-points, 448-point k-mesh for the field's response in a reduced basis, 3,360-point k-mesh for the sum of the electric susceptibility, spin-polarised): 4.2 min on 16 vCPUs (AMD EPYC).", "Together these used 6.1 vCPU-hours."]}}